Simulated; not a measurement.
{"formula": "Ta6Ni16Ge7", "space_group": "Fm-3m", "property": "optical response and colour of a metal", "method": {"name": "r²SCAN", "program": "dft", "known_error": "In our tests on 21 metals, its reflectance near 633 nm missed the measured one by 4 percentage points in the median, but by 19 to 28 in copper, TiN and AuAl₂, and in an earlier test by 38 in VN."}, "notes": ["The spectrum is that of independent particles, without local fields or spin–orbit coupling. The free electrons' damping isn't calculated, but taken as 0.1 eV. The transitions between bands are smeared by 0.1 eV, and their lifetimes, which would smooth peaks and dips, are left out.", "A reflectance is a flat surface's at normal incidence, and the colour is that of its mirror reflection in daylight. They and ε are means over polarisations. The film is free-standing and has that mean ε, and the sunlight is AM1.5G. The sphere is far smaller than the wavelength, and a value for a range is a mean over photon energy.", "The lowest plasmon is taken as the first energy at which ε₁ rises through zero with an ε₂ under 2, or under 5 if that zero is sharp. The strongest peak of energy loss can lie far higher. Over 8 eV ε₁ often grazes zero, so the plasmon can be many eV wide, and another zero could have counted. Its energy hasn't been tested against measurement."], "structure": {"cell": {"a": 11.328}, "sites": [["Ta", "24e", 0.2981, 0, 0], ["Ni", "32f", 0.1171, 0.1171, 0.1171], ["Ni", "32f", 0.3337, 0.3337, 0.3337], ["Ge", "4a", 0, 0, 0], ["Ge", "24d", 0, 0.25, 0.25]], "relaxed_in": "r²SCAN", "starting_structure": "a calculated one from the Materials Project"}, "values": {"unscreened_plasma_energy_of_free_electrons_eV": 1.81, "lowest_plasmon_eV": 19.71, "interband_onset_eV": null, "reflectance_percent": {"450 nm": 53, "550 nm": 53, "633 nm": 59, "650 nm": 59}, "permittivity_at_633_nm": {"ε1": -0.58, "ε2": 27}, "interband_ε2": {"0.5 eV": 98, "0.75 eV": 61, "1 eV": 33, "1.25 eV": 23, "1.5 eV": 21, "2 eV": 26, "3 eV": 14, "5 eV": 9.0}, "plasmonic_quality_−ε1/ε2_at_633_nm": 0.02, "colour_CIELAB": {"L*": 79, "a*": 3, "b*": 3, "C*": 4}, "sunlight_absorbed_by_an_opaque_piece_percent": 43, "daylight_through_a_10_nm_film_percent": 21, "absorption_of_a_small_sphere_in_water_um2_per_um3": {"400 to 700 nm": 14, "700 to 1350 nm": 4.9}, "mean_interband_ε2_from_800_to_2500_nm": 43}, "ground_state": {"method": "r²SCAN", "program": "dft", "energy_above_hull_meV_per_atom": 0, "magnetic_order": "none"}, "notes_on_the_results": {"notes": ["The mean ε₁ first rises through zero at 1.25 eV, but with an ε₂ of 24 that is too damped to count as a plasmon. The lowest zero that is sharp, or has little loss, is the plasmon at 19.71 eV.", "Up to 8 eV, the mean ε₂ of the transitions between bands has a local peak of 32 at 1.8 eV. It is already over 1 at 0.3 eV, the lowest energy that is looked at, so no onset is given. A clear window, in which it stays under 1 just above the plasmon, is looked for only where the plasmon lies under 5 eV.", "The absorption of a small sphere of it in water has no strong, clear peak between 0.5 and 5 eV, but rises to 49 μm² per μm³ by 5 eV. The sphere's plasmon needs ε₁ near −3.5 and a small ε₂."]}, "run_times": {"this_property": ["r²SCAN single point with independent-particle optics (29 atoms, 6×6×6 k-mesh, 458 bands, k·p interpolation between the k-points): 4.6 min on 4 vCPUs (AMD EPYC)."]}}